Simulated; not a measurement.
{"formula": "Ba2CdO2Br2", "space_group": "C2/m", "property": "Bader charges", "method": {"name": "r²SCAN+rVV10, with Bader's analysis of the density", "program": "our DFT code", "known_error": "In our tests on over 100 crystals, our DFT code's and VASP's mean charges of an element differed by 0.01 e in the median, and by about 0.3 e at most, in perchlorates, where our DFT code's match a calculation with all the electrons."}, "notes": ["A Bader charge is not an oxidation state: in a salt it's usually smaller, and in an alloy it also counts how the atoms share the space.", "Our own script averages the atoms' charges, and gives any maximum of the density on a bond between two like atoms of a non-metal or metalloid to those atoms.", "The remaining notes are on the crystal's structure and ground state.", "The gap in r²SCAN+rVV10 is typically 20 to 30% too narrow, by our tests."], "values": {"mean_charges_e": {"Ba": 1.54, "Cd": 1.09, "O": -1.31, "Br": -0.78}, "mean_basin_volumes_Å3": {"Ba": 26.2, "Cd": 19.0, "O": 16.2, "Br": 37.2}}, "structure": {"cell": {"a": 12.393, "b": 4.224, "c": 8.017, "beta": 121.95}, "sites": [["Ba", "4i", 0.1946, 0, 0.7577], ["Cd", "2a", 0, 0, 0], ["O", "4i", 0.1827, 0, 0.0694], ["Br", "4i", 0.4336, 0, 0.6604]], "relaxed_in": "r²SCAN+rVV10", "starting_structure": "a calculated one, made by putting other elements into a structure from the Materials Project or the Crystallography Open Database and relaxing it with the learned potential PET-OMat"}, "ground_state": {"method": "r²SCAN+rVV10", "program": "our DFT code", "energy_above_hull_meV_per_atom": 0, "magnetic_order": "none"}, "run_times": {"this_property": ["Our DFT code, r²SCAN+rVV10 single point with Bader charges (7 atoms, 225 k-points): 32 s on 4 vCPUs (Intel Xeon)."]}}